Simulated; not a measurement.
{"material": "amorphous SiO₂/largely crystalline HfO₂ with an oxide layer of 75% Ta and 25% Dy", "family": "dipole layers between amorphous silica and largely crystalline hafnia", "design": {"dopant": "Dy", "codopant": "Ta", "share": 75}, "added_cations_1e14_per_cm2": {"Dy": 1.81, "Ta": 5.44}, "method": "Learned potentials made this structure. NEP89 quenched the two films, and PET-MAD relaxed them, and then, with every mass set to 25 u, melted the middle of the stack at 5000 K, held it at 3200 K for 4.5 ps, cooled it to 1400 K in 9 ps and then to 100 K, and relaxed it. r²SCAN in our DFT code at 500 eV (PAW, Γ point, dipole correction) then relaxed it for up to 12 steps, towards 0.12 eV/Å. Atoms tagged 0 stayed where the potentials put them, and those tagged 2 moved as one body. The undoped stacks' and crystalline oxides' values were calculated beforehand in our DFT code, with the same PAW files. A threshold shift is the vacuum step of a blank, which is the same stack with a layer of HfO₂, less this stack's. The learned potential is poor for open 4f shells, so it melted Y in place of Dy, and only the DFT relaxation tells the two apart. There Dy is trivalent, with its 4f electrons held in the core, so their levels are left out of the gap.", "check_against_measurements": "This method missed its check: for six elements, differences between mean shifts were 0.32 V off, where 0.25 was allowed and predicting no change gives 0.44. That supports a large change's direction, and not its size. The other quantities are unchecked. Measured with Dy alone, in other stacks: about −0.25 V from a 1 nm cap, of which an unknown share reached the interface (Van Elshocht et al., Journal of Vacuum Science and Technology B 27, 209, 2009).", "limits": "There is no silicon channel, gate metal or fixed charge, and the layer was put at the interface by hand. The potentials have no explicit long-range electrostatics. PET-MAD's energies favour large dipoles more than r²SCAN's do, so it probably exaggerates differences between layers. The slab's free faces can set its gap. The melt's height is fixed by an assumed volume for each oxide, which the added thickness mostly repeats.", "note": "This is one small glass. Its step scatters from glass to glass by 0.6 to 1.2 V, depending on the layer, so only the mean of many is a prediction. A state's shares are as our DFT code divides it among the atoms, and another division would give other shares.", "caution": "Some of these results are doubtful; see the notes after them.", "zero_of_the_shifts": "The blank only adds HfO₂ to HfO₂, which should shift nothing, yet its vacuum step lies 0.26 ± 0.05 V from that of the stack with no layer, for an unknown cause. So the zero of these shifts is unsure by about that much, and those from the blank were mostly more negative than the measured ones. This layer's mean shift is negative from the blank and positive from the stack with no layer, so the calculation doesn't show which way it moves a threshold.", "threshold_shift_of_all_cells_V": {"mean": -0.129, "standard_error": 0.079, "cells": 127, "mean_from_the_stack_with_no_layer": 0.136}, "r2SCAN": {"vacuum_step_hafnia_less_silica_eV": -1.394, "slab_gap_eV": 3.846, "highest_filled_state_shares": {"Si": 0.0, "O": 0.94, "Hf": 0.05, "Ta": 0.0, "Dy": 0.0}, "lowest_empty_state_shares": {"Si": 0.01, "O": 0.37, "Hf": 0.04, "Ta": 0.52, "Dy": 0.05}, "threshold_shift_V": -0.114, "largest_force_left_eV_per_angstrom": 0.111, "dopants": {"Dy": {"effective_coordination_number": 5.97, "oxygen_bond_angstrom": 2.291, "share_of_its_oxygens_on_Si": 0.23, "share_of_its_oxygens_on_Hf": 0.54}, "Ta": {"effective_coordination_number": 5.42, "oxygen_bond_angstrom": 1.959, "share_of_its_oxygens_on_Si": 0.33, "share_of_its_oxygens_on_Hf": 0.53}}, "Si_O_Si_bridges": 43, "oxygens_on_one_Si": 10, "O_O_bonds": 0}, "structure_from_the_learned_potentials": {"cell_angstrom": [10.5, 10.5, 30.0], "elements": "Si O O O O O O Si O Si O O Si O Si Si O O O O O O O Si O Si Si Si O Si O O Si O Si O O O Si Si O O O O O O Si Si O O O O O O Si Si O O O O O Si Si O O O O Si O Si O Si O Hf Hf O Hf Hf Hf O O Hf Hf O O Hf Hf O Hf O O O O O O O Hf O Hf Hf O O O Hf O O O O O O Hf O O Hf O O O Hf O O O Hf O O O Hf O Hf O O O O O O O Hf Hf O Hf Hf O O O O O O O Ta Ta Ta O O O O O Dy O O O O O Ta O Ta Ta O O O O Dy", "tags": "00010101010100010110011010101001110000010110100111100011001011001011111012222121222122121121212221111221221122111111122222211221112121211221211111111111111111111111111111", "positions_angstrom": [[4.192, 7.309, 6.451], [10.113, 2.678, 7.127], [5.676, 0.878, 5.329], [3.273, 3.514, 10.515], [7.445, 2.252, 6.834], [3.848, 4.891, 12.486], [2.158, 2.069, 6.605], [5.902, 9.724, 11.538], [2.629, 6.923, 6.223], [9.635, 1.046, 14.459], [1.363, 6.406, 8.552], [1.222, 8.75, 10.19], [7.486, 5.762, 8.785], [6.693, 7.176, 8.672], [5.198, 10.013, 6.148], [8.404, 0.275, 9.98], [8.448, 8.192, 6.584], [7.805, 5.408, 10.327], [9.796, 4.626, 14.361], [10.499, 6.681, 6.184], [5.989, 3.708, 5.461], [3.062, 3.88, 14.865], [10.185, 6.63, 10.633], [3.377, 1.341, 7.401], [1.225, 9.871, 12.523], [1.363, 6.176, 6.924], [7.478, 9.499, 14.208], [5.959, 2.256, 6.211], [4.684, 0.116, 12.185], [1.162, 3.162, 7.287], [6.44, 9.789, 7.169], [9.634, 4.215, 11.73], [1.136, 7.07, 10.044], [1.437, 1.25, 10.8], [8.837, 1.728, 7.432], [5.156, 6.067, 6.092], [8.263, 9.516, 8.987], [6.666, 4.734, 7.831], [5.213, 7.354, 9.289], [10.353, 3.735, 13.094], [4.788, 8.552, 5.545], [3.224, 0.152, 14.55], [4.687, 5.956, 10.048], [4.737, 2.256, 7.311], [7.02, 0.234, 10.854], [1.644, 3.34, 8.843], [6.424, 5.077, 6.237], [4.214, 0.976, 13.516], [0.779, 3.689, 16.909], [10.165, 6.536, 16.231], [7.363, 1.775, 17.879], [8.926, 6.031, 8.102], [8.643, 1.626, 9.039], [3.774, 10.405, 6.817], [2.971, 3.735, 13.235], [9.064, 5.689, 11.341], [4.245, 7.67, 8.049], [7.83, 5.786, 5.736], [5.362, 8.577, 10.451], [1.404, 4.589, 6.6], [7.944, 8.085, 14.844], [0.822, 10.198, 10.994], [8.938, 6.659, 6.591], [8.978, 0.225, 6.819], [10.119, 2.167, 13.38], [2.813, 1.052, 8.898], [2.263, 6.209, 10.865], [2.319, 2.288, 9.88], [1.425, 4.01, 12.882], [3.51, 5.149, 10.892], [9.729, 10.469, 10.856], [8.029, 9.513, 7.377], [2.478, 7.382, 18.933], [9.577, 1.489, 24.244], [4.329, 9.322, 23.143], [0.83, 7.883, 24.668], [6.078, 1.487, 24.245], [0.948, 3.353, 19.156], [9.577, 6.738, 24.243], [4.252, 9.863, 20.938], [2.579, 8.206, 22.851], [7.827, 9.325, 23.147], [2.578, 6.735, 24.24], [4.528, 6.999, 20.416], [0.824, 5.443, 24.61], [0.828, 4.072, 23.142], [9.914, 5.994, 20.56], [7.823, 5.445, 24.617], [2.286, 0.488, 20.577], [0.784, 9.676, 21.044], [7.829, 2.637, 24.67], [7.676, 4.191, 20.967], [6.078, 2.958, 22.855], [4.935, 1.313, 17.059], [7.829, 7.887, 24.671], [4.327, 7.884, 24.669], [7.826, 4.075, 23.145], [0.704, 4.241, 20.976], [7.826, 8.265, 19.203], [4.103, 8.623, 19.106], [4.415, 4.443, 20.862], [2.578, 2.955, 22.85], [4.326, 2.634, 24.669], [3.494, 7.542, 15.822], [7.823, 0.196, 24.619], [9.566, 0.236, 22.66], [6.721, 3.567, 16.183], [9.732, 7.559, 19.037], [0.83, 2.634, 24.668], [2.573, 0.231, 22.658], [2.69, 5.973, 20.509], [6.05, 9.353, 19.103], [0.998, 6.891, 21.11], [4.241, 3.209, 19.102], [2.785, 2.35, 20.216], [2.778, 10.159, 18.86], [0.478, 1.432, 19.789], [0.828, 9.322, 23.142], [9.576, 8.21, 22.855], [6.073, 0.235, 22.659], [0.824, 0.193, 24.612], [4.328, 4.073, 23.142], [2.574, 5.481, 22.658], [7.816, 9.412, 21.027], [5.616, 1.957, 19.916], [6.078, 6.735, 24.244], [6.072, 5.484, 22.657], [6.198, 5.654, 20.472], [2.304, 6.073, 16.572], [7.992, 1.453, 20.675], [4.328, 0.192, 24.615], [2.712, 2.456, 17.69], [6.079, 8.208, 22.856], [5.439, 1.658, 14.363], [9.565, 5.485, 22.658], [9.584, 0.121, 20.426], [6.172, 0.198, 20.598], [9.577, 2.96, 22.855], [2.578, 1.486, 24.242], [0.731, 7.136, 17.762], [4.327, 5.442, 24.614], [6.817, 10.271, 15.475], [9.278, 3.389, 18.74], [8.89, 9.909, 18.767], [7.886, 6.795, 20.653], [8.619, 6.377, 12.742], [4.45, 4.342, 17.274], [2.609, 4.179, 16.637], [6.448, 1.585, 16.063], [9.144, 6.667, 14.611], [0.452, 0.302, 15.092], [6.277, 4.253, 18.862], [7.855, 5.724, 15.991], [4.24, 8.863, 17.087], [2.634, 4.622, 18.959], [2.986, 0.348, 16.773], [2.895, 8.05, 14.041], [0.048, 7.898, 14.073], [5.145, 6.381, 15.788], [8.687, 1.846, 15.518], [8.74, 10.406, 13.722], [6.209, 5.365, 16.901], [6.596, 9.109, 12.893], [1.383, 9.196, 14.273], [7.607, 2.824, 19.413], [0.309, 5.416, 18.789], [1.693, 8.707, 16.292], [3.368, 2.22, 12.9], [6.546, 6.683, 18.366], [9.135, 3.83, 16.38]]}, "structure_after_r2SCAN": {"cell_angstrom": [10.5, 10.5, 30.0], "elements": "Si O O O O O O Si O Si O O Si O Si Si O O O O O O O Si O Si Si Si O Si O O Si O Si O O O Si Si O O O O O O Si Si O O O O O O Si Si O O O O O Si Si O O O O Si O Si O Si O Hf Hf O Hf Hf Hf O O Hf Hf O O Hf Hf O Hf O O O O O O O Hf O Hf Hf O O O Hf O O O O O O Hf O O Hf O O O Hf O O O Hf O O O Hf O Hf O O O O O O O Hf Hf O Hf Hf O O O O O O O Ta Ta Ta O O O O O Dy O O O O O Ta O Ta Ta O O O O Dy", "tags": "00010101010100010110011010101001110000010110100111100011001011001011111012222121222122121121212221111221221122111111122222211221112121211221211111111111111111111111111111", "positions_angstrom": [[4.192, 7.309, 6.451], [10.113, 2.678, 7.127], [5.676, 0.878, 5.329], [3.303, 3.517, 10.461], [7.445, 2.252, 6.834], [3.911, 4.855, 12.416], [2.158, 2.069, 6.605], [6.016, 9.614, 11.514], [2.629, 6.923, 6.223], [9.778, 0.82, 14.202], [1.363, 6.406, 8.552], [1.228, 8.73, 10.095], [7.486, 5.762, 8.785], [6.693, 7.176, 8.672], [5.198, 10.013, 6.148], [8.445, 0.269, 9.974], [8.448, 8.192, 6.584], [7.827, 5.364, 10.312], [9.945, 4.392, 14.249], [10.499, 6.681, 6.184], [5.989, 3.708, 5.461], [3.204, 3.662, 14.662], [10.21, 6.588, 10.618], [3.377, 1.341, 7.401], [1.324, 9.769, 12.412], [1.363, 6.176, 6.924], [7.658, 9.274, 14.077], [5.959, 2.256, 6.211], [4.799, -0.035, 12.157], [1.162, 3.162, 7.287], [6.44, 9.789, 7.169], [9.72, 4.098, 11.599], [1.148, 7.058, 10.031], [1.464, 1.241, 10.79], [8.837, 1.728, 7.432], [5.156, 6.067, 6.092], [8.263, 9.516, 8.987], [6.666, 4.734, 7.831], [5.213, 7.354, 9.289], [10.456, 3.55, 12.935], [4.788, 8.552, 5.545], [3.26, 0.041, 14.38], [4.707, 5.944, 10.008], [4.737, 2.256, 7.311], [7.099, 0.19, 10.893], [1.644, 3.34, 8.843], [6.424, 5.077, 6.237], [4.285, 0.867, 13.403], [1.004, 3.447, 16.754], [10.505, 6.319, 16.057], [7.894, 1.904, 17.513], [8.926, 6.031, 8.102], [8.643, 1.626, 9.039], [3.774, 10.405, 6.817], [3.082, 3.599, 13.043], [9.124, 5.582, 11.285], [4.245, 7.67, 8.049], [7.83, 5.786, 5.736], [5.392, 8.551, 10.421], [1.404, 4.589, 6.6], [8.171, 7.914, 14.799], [0.875, 10.17, 10.925], [8.938, 6.659, 6.591], [8.978, 0.225, 6.819], [10.254, 1.96, 13.142], [2.813, 1.052, 8.898], [2.292, 6.217, 10.854], [2.326, 2.289, 9.872], [1.528, 3.826, 12.696], [3.533, 5.153, 10.843], [9.791, 10.456, 10.797], [8.029, 9.513, 7.377], [2.879, 7.093, 18.65], [9.92, 1.22, 23.951], [4.672, 9.053, 22.85], [1.173, 7.614, 24.374], [6.421, 1.218, 23.952], [1.305, 3.063, 18.915], [9.92, 6.469, 23.95], [4.633, 9.572, 20.649], [2.922, 7.937, 22.558], [8.17, 9.056, 22.853], [2.921, 6.466, 23.947], [4.783, 6.732, 20.266], [1.168, 5.174, 24.317], [1.171, 3.803, 22.848], [10.222, 5.735, 20.257], [8.166, 5.176, 24.324], [2.665, 0.153, 20.277], [1.134, 9.382, 20.741], [8.172, 2.368, 24.377], [7.977, 3.969, 20.732], [6.421, 2.689, 22.562], [5.381, 1.253, 17.136], [8.172, 7.618, 24.378], [4.67, 7.615, 24.376], [8.169, 3.806, 22.851], [1.144, 3.995, 20.713], [8.119, 8.017, 18.889], [4.545, 8.267, 18.822], [4.75, 4.141, 20.567], [2.921, 2.686, 22.556], [4.669, 2.365, 24.376], [3.758, 7.315, 15.519], [8.166, -0.073, 24.326], [9.909, -0.033, 22.366], [6.903, 3.436, 15.753], [10.015, 7.276, 18.76], [1.173, 2.365, 24.375], [2.916, -0.038, 22.365], [2.913, 5.659, 20.207], [6.412, 9.205, 18.777], [1.28, 6.645, 20.866], [4.622, 2.851, 18.73], [3.218, 1.986, 19.887], [3.19, 9.807, 18.583], [0.848, 1.144, 19.506], [1.171, 9.053, 22.849], [9.92, 7.941, 22.562], [6.416, -0.034, 22.366], [1.168, -0.076, 24.319], [4.671, 3.804, 22.849], [2.918, 5.212, 22.364], [8.156, 9.138, 20.712], [6.088, 1.77, 19.678], [6.421, 6.466, 23.95], [6.415, 5.215, 22.364], [6.405, 5.431, 20.202], [2.607, 5.855, 16.315], [8.392, 1.178, 20.354], [4.671, -0.076, 24.321], [3.0, 2.161, 17.364], [6.422, 7.939, 22.562], [5.448, 1.496, 14.359], [9.908, 5.216, 22.365], [9.949, -0.172, 20.111], [6.535, -0.034, 20.318], [9.92, 2.69, 22.562], [2.921, 1.217, 23.949], [1.096, 6.973, 17.537], [4.67, 5.173, 24.32], [6.981, 10.136, 15.277], [9.666, 3.35, 18.694], [9.238, 9.64, 18.446], [8.155, 6.514, 20.283], [8.716, 6.204, 12.722], [4.729, 4.09, 16.975], [2.827, 3.952, 16.44], [6.738, 1.485, 15.851], [9.372, 6.47, 14.535], [0.533, 0.077, 14.92], [6.632, 4.073, 18.564], [8.166, 5.532, 16.006], [4.598, 8.585, 16.767], [3.016, 4.264, 18.658], [3.515, 0.126, 16.586], [3.107, 7.94, 13.803], [0.25, 7.695, 13.921], [5.416, 6.16, 15.44], [8.803, 1.651, 15.206], [8.882, 10.168, 13.493], [6.396, 5.174, 16.643], [6.72, 8.883, 12.802], [1.56, 9.041, 14.136], [7.97, 2.673, 19.256], [0.866, 5.258, 18.612], [1.976, 8.497, 16.101], [3.546, 2.11, 12.674], [6.497, 6.566, 18.14], [9.315, 3.532, 16.292]]}, "notes_on_the_results": {"known_limit": "Where our DFT code holds a lanthanide's 4f shell in the core, it uses pslibrary's PAW files with an added f projector. That projector was set by agreement with VASP, so a repeat in VASP isn't wholly independent. "}, "run_times": ["melt and quench of 2 cells with the learned potential PET-MAD, 64 runs (170 atoms): 2,599 to 6,915 s each on 4 vCPUs (AMD EPYC, Intel Xeon).", "r²SCAN relaxation in our DFT code, 128 runs (170 atoms): 125 to 1,267 s each on 16 vCPUs (AMD EPYC, Intel Xeon).", "HSE06 single point in our DFT code, 4 runs (170 atoms): 543 to 1,200 s each on 16 vCPUs (AMD EPYC, Intel Xeon)."]}